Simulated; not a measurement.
{"formula": "TbHoCF2", "space_group": "P3m1", "property": "effective masses", "method": {"name": "r²SCAN without spin–orbit coupling or phonons, as the bare bands' conductivity masses, averaged over each edge's carriers at 300 K", "program": "Our DFT code and BoltzTraP2 26.3.1", "known_error": "We have no test with 4f electrons in the core, and in our tests against HSE06 with spin–orbit coupling, r²SCAN's mean masses were 8% off for the electrons of 12 semiconductors and 13% off for the holes of nine, which were mostly too light."}, "notes": ["A carrier's mass is the harmonic mean over directions.", "The distance to the next band is the least at one k-point, among the states within 0.1 eV of the edge.", "Real 4f levels, which are left out, can lie within the gap, and then take the place of a band edge.", "The remaining notes are on the crystal's structure and ground state.", "Tb and Ho are calculated as trivalent, with their 4f electrons held in the core, so those moments and levels are left out. Their PAW files are pslibrary's, regenerated with an added f projector that was set by agreement with VASP.", "Tb's filled 4f level can really lie above the anions' bands, and narrow the gap greatly.", "The gap in r²SCAN is typically 20 to 30% too narrow, by our tests."], "structure": {"cell": {"a": 3.659, "c": 6.289}, "sites": [["Tb", "1a", 0, 0, 0], ["Ho", "1b", "1/3", "2/3", 0.43], ["C", "1c", "2/3", "1/3", 0.2157], ["F", "1a", 0, 0, 0.5969], ["F", "1b", "1/3", "2/3", 0.8209]], "relaxed_in": "r²SCAN", "starting_structure": "a calculated one from the Open Quantum Materials Database"}, "values": {"electron_mass_mₑ": 0.55, "electron_masses_by_direction_mₑ": {"in the ab plane": 0.46, "along c": 0.85}, "electron_density_of_states_mass_mₑ": 1.4, "effective_density_of_conduction_states_at_300_K_per_cm3": 4e+19, "conduction_bottom_at": "M", "distance_to_the_next_conduction_band_eV": 3.04, "hole_mass_mₑ": 2.3, "hole_masses_by_direction_mₑ": {"in the ab plane": 1.6, "along c": 15}, "hole_density_of_states_mass_mₑ": 8.2, "effective_density_of_valence_states_at_300_K_per_cm3": 5.9e+20, "valence_top_at": "A", "distance_to_the_next_valence_band_eV": 0.0}, "ground_state": {"method": "r²SCAN", "program": "our DFT code", "energy_above_hull_meV_per_atom": 1, "magnetic_order_without_4f_moments": "none"}, "notes_on_the_results": {"notes": ["Two bands meet at the valence top, to within 5 meV."]}, "run_times": {"this_property": ["Our DFT code, r²SCAN single point with band energies, 6 runs (5 atoms, 196 k-points): from 9 s (bands at 94 k-points) to 23 s (bands at 320 k-points) on 4 vCPUs (Intel Xeon), summing to 98 s.", "BoltzTraP2, band interpolation and Boltzmann transport (5 atoms, 3 bands, 586 irreducible k-points): 10 s on 4 vCPUs (AMD EPYC).", "Together these used 7.2 vCPU-minutes."]}}